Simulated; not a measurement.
{"formula": "Cu4Te5Se", "space_group": "Pmmn", "property": "plasma frequency and Fermi velocity", "method": {"name": "r²SCAN", "program": "The DFT code and BoltzTraP2 26.3.1", "known_error": "In our tests on 28 metals, its plasma frequencies missed the measured ones by 13% in the median and were mostly too high, most of all in the magnets Fe and FeSn, at 1.7 and 2.6 times the measured."}, "notes": ["BoltzTraP2 interpolated the bands from 3696 irreducible k-points. The sums over the Fermi surface are at 300 K, without spin–orbit coupling. The plasma frequency is Drude's, unscreened. All electrons are taken to have one mean free path λ, which isn't calculated. Correlations that make electrons heavier are left out."], "structure": {"origin_choice": 2, "cell": {"a": 8.085, "b": 8.811, "c": 6.737}, "sites": [["Cu", "4e", 0.25, 0.5099, 0.0059], ["Cu", "4f", 0.5147, 0.25, 0.5803], ["Te", "2a", 0.25, 0.25, 0.7879], ["Te", "8g", 0.0015, 0.593, 0.7554], ["Se", "2b", 0.25, 0.75, 0.2091]], "relaxed_in": "r²SCAN", "starting_structure": "a calculated one from the Alexandria database"}, "values": {"plasma_frequency_eV": 3.12, "rms_fermi_velocity_1e5_m_per_s": 3.84, "resistivity_times_mean_free_path_1e-16_ohm_m2": 20.8, "lowest_plasma_frequency_eV": 2.47, "highest_plasma_frequency_eV": 3.8, "resistivity_times_mean_free_path_along_best_axis_1e-16_ohm_m2": 14.9, "resistivity_times_mean_free_path_along_worst_axis_1e-16_ohm_m2": 31.4}, "ground_state": {"method": "r²SCAN", "program": "dft", "energy_above_hull_meV_per_atom": 84, "magnetic_order": "none"}, "notes_on_the_results": {"notes": ["The plasma frequency is 3.80 eV along b, 2.92 along a and 2.47 along c, with a root mean square of 3.12. On their own k-mesh, these sums have 0.61 states per eV and atom at the Fermi level.", "The resistivity times λ is 14.9 × 10⁻¹⁶ Ω m² along b, 21.9 along a and 31.4 along c, with a harmonic mean of 20.8."]}, "run_times": {"this_property": ["r²SCAN single point with band energies, 18 runs (20 atoms, 96 k-points): from 27 s (bands at 39 k-points) to 2.3 min (bands at 616 k-points) on 16 vCPUs, summing to 29 min.", "BoltzTraP2, band interpolation and Boltzmann transport, 5 runs (20 atoms, 10 bands): from 2 s (39 irreducible k-points) to 13 s (1,360 irreducible k-points) on 4 vCPUs (AMD EPYC), summing to 25 s.", "BoltzTraP2, band interpolation and Boltzmann transport (20 atoms, 10 bands, 3,696 irreducible k-points): 38 s on 32 vCPUs (AMD EPYC).", "Together these used 8.2 vCPU-hours."]}}